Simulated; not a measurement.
{"material": "Hf0.5Zr0.5O2 with Ga on 18.8% of the cation sites and compensating vacancies on 4.69% of the O sites, stress-free", "series": ["Hf0.5Zr0.5O2 with 6 X on cation sites and 3 anion vacancies, in a cell of 32 formula units, stress-free: the element X changes", "Hf0.5Zr0.5O2 with 2n Ga on cation sites and n anion vacancies, in a cell of 32 formula units, stress-free: the number n changes", "Fluorite oxides with 6 Ga on cation sites and 3 anion vacancies, in a cell of 32 formula units, stress-free: the host changes"], "method": "Plane-wave PAW DFT in our DFT code, with static nuclei, in a neutral periodic cell of 32 formula units, Hf13Zr13Ga6O61. Structures were searched with the learned potential PET-MAD, which also proposed the steps, and relaxed on r²SCAN+rVV10's forces at the k-point (¼, ¼, ¼). Values in r²SCAN, PBEsol and LDA are each relaxed again in that functional, on its own lattice, and HSE06's are single points on the r²SCAN+rVV10 structures. Energies, gaps and charges are taken on four k-points that include Γ, after a search for lower electronic states, which also tries spin in the main method, and in the others if the gap is narrow. A gap is between the last filled and the first empty level there, a defect's included. The smooth cutoff is centred at 570 eV, or 510 eV in HSE06. The cell's edges are free and its angles held, but for the monoclinic phase's own. The polar phase's long axis is a, its polar and spacer layers alternate along b, and its polar axis is c. Space groups are those of the pure oxides. Each phase was tested for a plateau by relaxing its atoms further, towards 0.001 eV/Å, and then its cell if they moved, and any fall of over 0.5 meV per formula unit was kept. The cations are in one fixed quasi-random arrangement. VASP 6.6.1 repeated the r²SCAN+rVV10 points at (¼, ¼, ¼) and 600 eV. Coordinations are Hoppe's effective ones, with their weighted bond lengths. PET-MAD tried each compensating vacancy or guest anion on each site in turn, separately in each stress-free phase. With several such vacancies that reaches only a few of their arrangements, so a phase's lowest one may lie several to tens of meV per formula unit under the one that is given. The search for the tetragonal phase leans against forms in which Hf and Zr lose their eighth bond, and of two searches for a sevenfold phase, one that keeps it whole is preferred to one that half collapses. Two cells' levels are lined up by the mean electrostatic potential at their O atoms. There is no vibrational, surface or interface energy.", "known_errors": ["The checks against measurements give mean differences, for r²SCAN+rVV10 unless another method is named. Our marks were set beforehand. A value's is in brackets, and changes between compositions or stresses have to be within 50% of their size, with 80% going the right way.", "The polar phase's lattice constants, against measured ones of HfO2 with Ce, Y or Zr and of ZrO2: 0.6% off on 16 values (mark 1%). This met our marks.", "The HSE06 gap, against a film of Hf0.5Zr0.5O2: 6% too high on 1 value (mark 10%). This met our marks.", "The tetragonal phase's energy over the monoclinic's at 0 K, against the heats of that change in hot HfO2 and ZrO2: 28% too high on 2 values (mark 30%); the change is 98% off. This missed our marks.", "Whether the dopants with which one lab found a high remanent polarisation (Y, La, Sr, Ba, Nd, Sm and Er) favour polar over monoclinic HfO2, at 6.25%, more than those with a low one (Al, Ga, In, Mg, Co and Ni): 42 of 42 pairs go the right way. This met our marks. The order within either group wasn't tested.", "Which way HfO2's phases move with more Y, Sr, Ba, Mg or Ce, against experiment: 5 of 6 go the right way. This met our marks. The wrong one is Mg's.", "Other dopants weren't checked, nor the effects of vacancies or strain.", "VASP's r²SCAN+rVV10 differs by 6% on 23 energies (of 36 meV per formula unit on average).", "In undoped crystals, on 33 energies (of 47 meV per formula unit on average), the differences from the RPA are 6% for r²SCAN+rVV10, 33% for r²SCAN, 13% for PBEsol, 35% for LDA and 50% for HSE06.", "A doped cell's stress-free phases are searched twice, the second time harder. So a lower form may remain.", "Another quasi-random arrangement of the dopants changed 84 energies between phases by 24% on average, and 28 meV per formula unit at most."], "doubts": ["Some of these results are doubtful; see the notes after them."], "energy_over_the_polar_phase_meV_per_formula_unit": {"monoclinic (P2₁/c)": {"r²SCAN+rVV10": -64.1, "r²SCAN": -77.8, "PBEsol": -76.7, "LDA": -67.4, "HSE06": -89.2, "r²SCAN+rVV10 in VASP": -65.3, "methods_agree_on_the_sign": "yes"}, "antipolar orthorhombic (Pbca)": {"r²SCAN+rVV10": -10.3, "r²SCAN": -4.4, "PBEsol": -7.7, "LDA": -11.5, "HSE06": -2.5, "r²SCAN+rVV10 in VASP": -12.1, "methods_agree_on_the_sign": "yes"}, "tetragonal (P4₂/nmc)": {"r²SCAN+rVV10": -57.2, "r²SCAN": -56.4, "PBEsol": -55.2, "LDA": -62.3, "HSE06": -59.7, "r²SCAN+rVV10 in VASP": -58.0, "methods_agree_on_the_sign": "yes"}}, "lowest_of_these": {"r²SCAN+rVV10": "monoclinic", "r²SCAN": "monoclinic", "PBEsol": "monoclinic", "LDA": "monoclinic", "HSE06": "monoclinic", "r²SCAN+rVV10 in VASP": "monoclinic"}, "r²SCAN+rVV10_over_the_polar_phase_in_two_other_quasi_random_arrangements_searched_once_meV_per_formula_unit": [{"monoclinic": -108.0, "antipolar": -47.6, "tetragonal": -89.3}, {"monoclinic": -37.7, "antipolar": 13.0, "tetragonal": -54.6}], "changes": {"from": "Hf0.5Zr0.5O2, stress-free", "the monoclinic (P2₁/c) phase's energy over the polar phase's, in meV per formula unit": {"r²SCAN+rVV10": -25.2, "r²SCAN": -22.1, "PBEsol": -20.3, "LDA": -23.2, "HSE06": -23.6, "methods_agree_on_the_sign": "yes"}, "the antipolar orthorhombic (Pbca) phase's energy over the polar phase's, in meV per formula unit": {"r²SCAN+rVV10": 6.5, "r²SCAN": 8.6, "PBEsol": 6.3, "LDA": 4.4, "HSE06": 8.0, "methods_agree_on_the_sign": "yes"}, "the tetragonal (P4₂/nmc) phase's energy over the polar phase's, in meV per formula unit": {"r²SCAN+rVV10": -111.1, "r²SCAN": -112.8, "PBEsol": -105.7, "LDA": -101.5, "HSE06": -113.9, "methods_agree_on_the_sign": "yes"}, "the polar phase's gap, in eV": {"r²SCAN+rVV10": -0.4, "r²SCAN": -0.35, "PBEsol": -0.38, "LDA": -0.38, "HSE06": -0.39, "methods_agree_on_the_sign": "yes"}, "the polar phase's last filled and first empty levels, in eV": {"HSE06": [0.06, -0.33]}}, "phases": {"polar orthorhombic (Pca2₁)": {"search": "PET-MAD relaxed 531 starts, of which 108 kept this phase, and r²SCAN+rVV10 refined 14.", "r²SCAN+rVV10": {"a_b_c_A": [5.215, 5.009, 5.057], "volume_per_cation_site_A3": 33.02, "by_element": {"Ga": {"coordination": 4.7, "bond_A": 1.937, "bader_charge_e": 1.99}, "Hf": {"coordination": 6.3, "bond_A": 2.11, "bader_charge_e": 2.71}, "Zr": {"coordination": 6.5, "bond_A": 2.136, "bader_charge_e": 2.69}, "O": {"coordination": 3.2, "bond_A": 2.087, "bader_charge_e": -1.35}}, "mean_anion_shifts_from_fluorite_A": {"tetragonal_along_a": 0.349, "polar_along_c": 0.2, "antipolar_along_c": 0.293}, "rms_shift_from_the_pure_phase_A": 0.26}, "r²SCAN": {"a_b_c_A": [5.237, 5.021, 5.074]}, "PBEsol": {"a_b_c_A": [5.211, 5.008, 5.054]}, "LDA": {"a_b_c_A": [5.158, 4.969, 5.01]}, "gap_eV": {"r²SCAN+rVV10": 4.18, "r²SCAN": 4.23, "PBEsol": 3.65, "LDA": 3.67, "HSE06": 5.33}, "lowest_sites_found": [{"what": "anion vacancy", "bonded_sites": ["Ga", "Hf", "Zr", "Zr"], "nearest_dopant_A": 2.1, "nearest_vacancy_A": 6.2}, {"what": "anion vacancy", "bonded_sites": ["Ga", "Ga", "Hf"], "nearest_dopant_A": 2.0, "nearest_vacancy_A": 3.1}, {"what": "anion vacancy", "bonded_sites": ["Ga", "Ga", "Hf", "Zr"], "nearest_dopant_A": 2.1, "nearest_vacancy_A": 3.1}]}, "monoclinic (P2₁/c)": {"search": "PET-MAD relaxed 227 starts, of which 212 kept this phase, and r²SCAN+rVV10 refined 11.", "r²SCAN+rVV10": {"a_b_c_A": [5.275, 5.093, 5.123], "angles_deg": [90.0, 90.0, 99.1], "volume_per_cation_site_A3": 33.97, "by_element": {"Ga": {"coordination": 4.7, "bond_A": 1.944, "bader_charge_e": 2.0}, "Hf": {"coordination": 6.3, "bond_A": 2.105, "bader_charge_e": 2.71}, "Zr": {"coordination": 6.5, "bond_A": 2.133, "bader_charge_e": 2.68}, "O": {"coordination": 3.2, "bond_A": 2.085, "bader_charge_e": -1.34}}}, "r²SCAN": {"a_b_c_A": [5.304, 5.12, 5.126], "angles_deg": [90.0, 90.0, 99.4]}, "PBEsol": {"a_b_c_A": [5.279, 5.102, 5.12], "angles_deg": [90.0, 90.0, 99.6]}, "LDA": {"a_b_c_A": [5.216, 5.041, 5.088], "angles_deg": [90.0, 90.0, 99.2]}, "gap_eV": {"r²SCAN+rVV10": 4.22, "r²SCAN": 4.26, "PBEsol": 3.67, "LDA": 3.63, "HSE06": 5.35}, "last_filled_and_first_empty_levels'_shifts_from_the_polar_phase_eV": {"HSE06": [0.03, 0.04]}, "lowest_sites_found": [{"what": "anion vacancy", "bonded_sites": ["Ga", "Ga", "Hf"], "nearest_dopant_A": 2.0, "nearest_vacancy_A": 2.8}, {"what": "anion vacancy", "bonded_sites": ["Ga", "Ga", "Hf"], "nearest_dopant_A": 2.1, "nearest_vacancy_A": 2.8}, {"what": "anion vacancy", "bonded_sites": ["Ga", "Hf", "Hf"], "nearest_dopant_A": 2.1, "nearest_vacancy_A": 5.5}]}, "antipolar orthorhombic (Pbca)": {"search": "PET-MAD relaxed 307 starts, of which 236 kept this phase, and r²SCAN+rVV10 refined 18.", "r²SCAN+rVV10": {"a_b_c_A": [5.176, 4.998, 5.042], "volume_per_cation_site_A3": 32.61, "by_element": {"Ga": {"coordination": 5.0, "bond_A": 1.965, "bader_charge_e": 1.99}, "Hf": {"coordination": 6.6, "bond_A": 2.125, "bader_charge_e": 2.72}, "Zr": {"coordination": 6.6, "bond_A": 2.133, "bader_charge_e": 2.68}, "O": {"coordination": 3.3, "bond_A": 2.094, "bader_charge_e": -1.35}}}, "r²SCAN": {"a_b_c_A": [5.19, 5.012, 5.056]}, "PBEsol": {"a_b_c_A": [5.175, 4.997, 5.039]}, "LDA": {"a_b_c_A": [5.129, 4.956, 4.996]}, "gap_eV": {"r²SCAN+rVV10": 4.07, "r²SCAN": 4.11, "PBEsol": 3.52, "LDA": 3.56, "HSE06": 5.2}, "last_filled_and_first_empty_levels'_shifts_from_the_polar_phase_eV": {"HSE06": [0.07, -0.06]}, "lowest_sites_found": [{"what": "anion vacancy", "bonded_sites": ["Ga", "Ga", "Zr"], "nearest_dopant_A": 2.0, "nearest_vacancy_A": 2.8}, {"what": "anion vacancy", "bonded_sites": ["Ga", "Ga", "Hf"], "nearest_dopant_A": 2.0, "nearest_vacancy_A": 2.8}, {"what": "anion vacancy", "bonded_sites": ["Ga", "Ga", "Hf", "Zr"], "nearest_dopant_A": 2.2, "nearest_vacancy_A": 3.7}]}, "tetragonal (P4₂/nmc)": {"search": "PET-MAD relaxed 267 starts, of which 231 kept this phase, and r²SCAN+rVV10 refined 12.", "r²SCAN+rVV10": {"a_b_c_A": [5.169, 5.029, 5.07], "volume_per_cation_site_A3": 32.95, "by_element": {"Ga": {"coordination": 4.5, "bond_A": 1.912, "bader_charge_e": 2.0}, "Hf": {"coordination": 6.7, "bond_A": 2.132, "bader_charge_e": 2.73}, "Zr": {"coordination": 6.3, "bond_A": 2.132, "bader_charge_e": 2.68}, "O": {"coordination": 3.1, "bond_A": 2.086, "bader_charge_e": -1.35}}, "rms_shift_from_the_pure_phase_A": 0.37, "share_of_Hf_and_Zr_with_eight_bonds_of_those_that_vacancies_allow": 0.62}, "r²SCAN": {"a_b_c_A": [5.191, 5.039, 5.084]}, "PBEsol": {"a_b_c_A": [5.163, 5.027, 5.071]}, "LDA": {"a_b_c_A": [5.107, 4.988, 5.026]}, "gap_eV": {"r²SCAN+rVV10": 4.3, "r²SCAN": 4.31, "PBEsol": 3.82, "LDA": 3.81, "HSE06": 5.46}, "last_filled_and_first_empty_levels'_shifts_from_the_polar_phase_eV": {"HSE06": [-0.05, 0.08]}, "lowest_sites_found": [{"what": "anion vacancy", "bonded_sites": ["Ga", "Ga", "Ga", "Hf"], "nearest_dopant_A": 2.1, "nearest_vacancy_A": 3.6}, {"what": "anion vacancy", "bonded_sites": ["Ga", "Hf", "Hf", "Zr"], "nearest_dopant_A": 2.4, "nearest_vacancy_A": 3.6}, {"what": "anion vacancy", "bonded_sites": ["Ga", "Hf", "Zr", "Zr"], "nearest_dopant_A": 2.4, "nearest_vacancy_A": 5.7}]}, "non-polar orthorhombic (Pbcn)": {"search": "PET-MAD relaxed 531 starts, of which 64 kept this phase, and r²SCAN+rVV10 refined 4.", "not_found": "In r²SCAN+rVV10 it relaxed to a structure nearer to the tetragonal phase. It ended 0.38 Å rms from the pure tetragonal phase, with 6 atoms over 0.7 Å from its sites, and 19% of the way to the antipolar phase. That end lies at -47.4 meV per formula unit from the polar phase."}}, "r²SCAN+rVV10_structure_of_the_polar_phase": {"cell_A": [[10.431, 0.0, 0.0], [0.0, 10.017, 0.0], [0.0, 0.0, 10.113]], "fractional_positions": {"Ga": "0.0128 0.9781 0.0287; 0.2332 0.4852 0.2798; 0.4613 0.2367 0.2950; 0.5157 0.4807 0.5226; 0.4780 0.7652 0.7562; 0.7572 0.5003 0.2491", "Hf": "0.0201 0.0013 0.5012; 0.9691 0.2492 0.7322; 0.0086 0.5091 0.4960; 0.9840 0.7341 0.2461; 0.2586 0.2381 0.5186; 0.2718 0.7271 0.4841; 0.4771 0.2435 0.7533; 0.5217 0.5271 0.9722; 0.4743 0.7382 0.2314; 0.7301 0.0133 0.7455; 0.7724 0.2452 0.9898; 0.7552 0.2447 0.4760; 0.7697 0.7471 0.9959", "Zr": "0.9884 0.2396 0.2397; 0.0244 0.5135 0.9963; 0.9892 0.7453 0.7468; 0.2360 0.0099 0.2501; 0.2511 0.9892 0.7588; 0.2801 0.2746 0.0331; 0.2394 0.5154 0.7330; 0.2616 0.7447 0.9904; 0.5106 0.0223 0.0035; 0.5118 0.9997 0.4967; 0.7347 0.0088 0.2330; 0.7357 0.5164 0.7371; 0.7659 0.7563 0.5074", "O": "0.1434 0.1464 0.1188; 0.1107 0.1453 0.3835; 0.1327 0.1461 0.6572; 0.0996 0.4043 0.1715; 0.1809 0.4030 0.4398; 0.0638 0.4148 0.6720; 0.1941 0.4152 0.9225; 0.1271 0.6630 0.1118; 0.1105 0.6302 0.3662; 0.1317 0.6501 0.6136; 0.1230 0.6469 0.8645; 0.0646 0.9130 0.1943; 0.1866 0.9041 0.4269; 0.0778 0.9096 0.6759; 0.1648 0.9294 0.9340; 0.3974 0.1194 0.1464; 0.3557 0.1032 0.3916; 0.3869 0.0955 0.6384; 0.3446 0.1318 0.8897; 0.3579 0.3637 0.2005; 0.4321 0.3279 0.4600; 0.3122 0.3357 0.6894; 0.4452 0.3521 0.9354; 0.3948 0.6263 0.0870; 0.3566 0.6077 0.3369; 0.3771 0.5831 0.5914; 0.3769 0.6220 0.8471; 0.3232 0.8518 0.1613; 0.4369 0.8306 0.4104; 0.3266 0.8300 0.6613; 0.4097 0.8770 0.8948; 0.6494 0.1418 0.1088; 0.6045 0.1398 0.3601; 0.6323 0.1427 0.6135; 0.6100 0.1461 0.8666; 0.6614 0.4106 0.3908; 0.5665 0.4102 0.6925; 0.6915 0.4197 0.9261; 0.6304 0.6044 0.1476; 0.6393 0.6172 0.5730; 0.6185 0.6634 0.8546; 0.5727 0.8951 0.1545; 0.6770 0.9023 0.4075; 0.5799 0.8876 0.6596; 0.6805 0.9131 0.9203; 0.8970 0.1033 0.1044; 0.8582 0.1117 0.3571; 0.8807 0.1101 0.6042; 0.8616 0.1197 0.8529; 0.8239 0.3445 0.1677; 0.9247 0.3476 0.4131; 0.8143 0.3492 0.6541; 0.9468 0.3392 0.9176; 0.8874 0.6011 0.1210; 0.8486 0.6127 0.3691; 0.8863 0.6135 0.6225; 0.8686 0.6106 0.8702; 0.8195 0.8374 0.1709; 0.9354 0.8408 0.4268; 0.8264 0.8502 0.6765; 0.9300 0.8435 0.9316"}}, "notes_on_the_results": {"doubts": ["The cell that is listed as tetragonal is so only on average. It has distorted with the cell's own period, and only 62% of the Hf and Zr that could have eight bonds keep them. An undistorted tetragonal phase would lie higher."]}, "run_times": ["one phase's search with PET-MAD, and its r²SCAN+rVV10 relaxations in our DFT code, 15 runs (93 atoms): 1,058 to 4,273 s each on 4 vCPUs (AMD EPYC).", "one phase's search with PET-MAD, and its r²SCAN+rVV10 relaxations in our DFT code, 5 runs (93 atoms): 2,282 to 8,758 s each on 8 vCPUs (AMD EPYC).", "tighter r²SCAN+rVV10 relaxations of the phases in our DFT code, 12 runs (93 atoms): 69 to 160 s each on 8 vCPUs (Intel Xeon).", "r²SCAN+rVV10 single points in our DFT code, with a search for lower electronic states and Bader charges (93 atoms): 822 s on 16 vCPUs (AMD EPYC).", "the phases, bands and saddle relaxed again in r²SCAN, in our DFT code, with steps from PET-MAD (93 atoms): 875 s on 8 vCPUs (AMD EPYC).", "tighter r²SCAN relaxations of the phases in our DFT code (93 atoms): 383 s on 8 vCPUs (Intel Xeon).", "r²SCAN single points in our DFT code, with a search for lower electronic states (93 atoms): 251 s on 16 vCPUs (AMD EPYC).", "the phases, bands and saddle relaxed again in PBEsol, in our DFT code, with steps from PET-MAD (93 atoms): 845 s on 8 vCPUs (AMD EPYC).", "tighter PBEsol relaxations of the phases in our DFT code (93 atoms): 207 s on 8 vCPUs (Intel Xeon).", "PBEsol single points in our DFT code, with a search for lower electronic states (93 atoms): 79 s on 16 vCPUs (AMD EPYC).", "the phases, bands and saddle relaxed again in LDA, in our DFT code, with steps from PET-MAD (93 atoms): 748 s on 8 vCPUs (AMD EPYC).", "tighter LDA relaxations of the phases in our DFT code (93 atoms): 269 s on 8 vCPUs (Intel Xeon).", "LDA single points in our DFT code, with a search for lower electronic states (93 atoms): 61 s on 16 vCPUs (AMD EPYC).", "HSE06 single points in our DFT code, with a search for lower electronic states (93 atoms): 62 s on one H200.", "r²SCAN+rVV10 single points in our DFT code, with a search for lower electronic states, 2 runs (93 atoms): 147 to 161 s each on 8 vCPUs (AMD EPYC)."]}